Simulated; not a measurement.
{"formula": "MgHfZr2", "space_group": "P4/mmm", "property": "plasma frequency and Fermi velocity", "method": {"name": "r²SCAN", "program": "The DFT code and BoltzTraP2 26.3.1", "known_error": "In our tests on 28 metals, its plasma frequencies missed the measured ones by 13% in the median and were mostly too high, most of all in the magnets Fe and FeSn, at 1.7 and 2.6 times the measured."}, "notes": ["BoltzTraP2 interpolated the bands from 1320 irreducible k-points. The sums over the Fermi surface are at 300 K, without spin–orbit coupling. The plasma frequency is Drude's, unscreened. All electrons are taken to have one mean free path λ, which isn't calculated. Correlations that make electrons heavier are left out."], "structure": {"cell": {"a": 3.142, "c": 9.296}, "sites": [["Mg", "1a", 0, 0, 0], ["Hf", "1b", 0, 0, 0.5], ["Zr", "2h", 0.5, 0.5, 0.2617]], "relaxed_in": "r²SCAN", "starting_structure": "a calculated one from the Alexandria database"}, "values": {"plasma_frequency_eV": 3.93, "rms_fermi_velocity_1e5_m_per_s": 3.72, "resistivity_times_mean_free_path_1e-16_ohm_m2": 12.9, "lowest_plasma_frequency_eV": 3.47, "highest_plasma_frequency_eV": 4.14, "resistivity_times_mean_free_path_along_best_axis_1e-16_ohm_m2": 11.1, "resistivity_times_mean_free_path_along_worst_axis_1e-16_ohm_m2": 18.8}, "ground_state": {"method": "r²SCAN", "program": "dft", "energy_above_hull_meV_per_atom": 26, "magnetic_order": "none"}, "notes_on_the_results": {"notes": ["The plasma frequency is 4.14 eV in the ab plane and 3.47 along c, with a root mean square of 3.93. On their own k-mesh, these sums have 0.98 states per eV and atom at the Fermi level.", "The resistivity times λ is 11.1 × 10⁻¹⁶ Ω m² in the ab plane and 18.8 along c, with a harmonic mean of 12.9."]}, "run_times": {"this_property": ["r²SCAN single point with band energies, 6 runs (4 atoms, 486 k-points): from 10 s (bands at 90 k-points) to 20 s (bands at 320 k-points) on 4 vCPUs (AMD EPYC), summing to 97 s.", "r²SCAN single point with band energies (4 atoms, 486 k-points, bands at 1,320 k-points): 10 s on 16 vCPUs (AMD EPYC).", "BoltzTraP2, band interpolation and Boltzmann transport, 4 runs (4 atoms, 4 bands): from 3 s (90 irreducible k-points) to 12 s (1,320 irreducible k-points) on 4 vCPUs (AMD EPYC), summing to 24 s.", "Together these used 11 vCPU-minutes."]}}